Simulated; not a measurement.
{"formula": "Ti3Cu2Zn", "space_group": "P2/m", "property": "Bader charges", "method": {"name": "r²SCAN, with Bader's analysis of the density", "program": "our DFT code", "known_error": "In our tests on over 100 crystals, our DFT code's and VASP's mean charges of an element differed by 0.01 e in the median, and by about 0.3 e at most, in perchlorates, where our DFT code's match a calculation with all the electrons."}, "notes": ["A Bader charge is not an oxidation state: in a salt it's usually smaller, and in an alloy it also counts how the atoms share the space.", "Our own script averages the atoms' charges, and gives any maximum of the density on a bond between two like atoms of a non-metal or metalloid to those atoms.", "Electrons between the atoms, as in an electride, count as an atom's unless the density has a maximum there.", "The remaining notes are on the crystal's structure and ground state.", "r²SCAN can give a metal moments that are too large, or that the real one lacks, and can choose the wrong order."], "structure": {"cell": {"a": 4.677, "b": 2.846, "c": 6.75, "beta": 102.66}, "sites": [["Ti", "1a", 0, 0, 0], ["Ti", "2m", 0.2524, 0, 0.6541], ["Cu", "2n", 0.2633, 0.5, 0.3266], ["Zn", "1e", 0.5, 0.5, 0]], "relaxed_in": "r²SCAN", "starting_structure": "a calculated one from the Alexandria database"}, "values": {"mean_charges_e": {"Ti": 1.09, "Cu": -1.14, "Zn": -0.99}, "mean_basin_volumes_Å3": {"Ti": 11.7, "Cu": 17.4, "Zn": 17.8}}, "ground_state": {"method": "r²SCAN", "program": "our DFT code", "energy_above_hull_meV_per_atom": 32, "magnetic_order": "ferromagnetic"}, "notes_on_the_results": {"notes": ["The remaining notes are on the crystal's structure and ground state.", "The crystal's relaxation began in space group Cmmm with 6 atoms in the primitive cell, and didn't keep that symmetry."]}, "run_times": {"this_property": ["Our DFT code, r²SCAN single point with Bader charges (12 atoms, 480 k-points, spin-polarised): 96 s on 16 vCPUs (Intel Xeon)."]}}